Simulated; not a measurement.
{"formula": "GeSi3", "space_group": "P-4m2", "property": "a dopant's or impurity's charge states, levels and formation energy", "of": {"defect": "Ga on Ge's site"}, "series": ["Guests on Ge's site in GeSi3 (P-4m2)", "Ga on Ge's site in different crystals"], "results": {"r²SCAN": {"method": {"name": "r²SCAN supercell at one k-point, searched from several starting structures in PBEsol, corrected for its size, and set against HSE06's band edges, with the energies of the states that are stable or nearly so from a larger supercell of 96 atoms at four k-points", "program": "VASP 6.6.1 for the supercells and the alignment of the band edges, and our DFT code for the host's permittivities, gap in HSE06 and competing phases, with our own scripts for the search, the relaxations and the size correction", "known_error": "As it's run here, 23 levels of single acceptors were 0.20 eV from measured ones on average, or 48% of their mean depth, and mostly too deep. It gave no value for 1 more, which may be the harder ones. For impurities of all sorts it missed our pass mark in Ge, since it lacked over a fifth of the levels and it often mistook the change from one guest to another: 29 levels were 24% of the gap off on average, and mostly too high. The tests of the method as it's run here weren't blind: the calculation, and our rules for which values count, were refined after results on those cases had been seen, though nothing was fitted to them. With earlier builds and no larger supercell, a blind test missed our pass mark on 15 acceptors, whose depths were 0.20 eV from measured ones on average (75% of the mean depth), and mostly too large. Formation energies were checked only for 8 interstitial 3d metals in Si, and were 0.43 eV (16%) from measured ones on average, and mostly too low.", "formation_energies": "They are VASP's, all raised by 0.01 eV, which is our DFT code's difference from it on single points at a charge of −1, each with its own elements. That is because VASP's PAW files here are lighter."}, "values": {"host_band_gap_in_HSE06_eV": 0.92, "stable_charges": [0, -1], "transition_levels": [{"charges": "0/-1", "rests_on": "a hydrogen-like model with r²SCAN's band mass", "above_valence_band_eV": 0.03, "below_conduction_band_eV": 0.9, "kind": "shallow acceptor"}], "formation_energy_with_fermi_level_at_valence_band_top_eV": {"0": 0.87, "-1": 0.9}, "formation_energy_with_fermi_level_in_mid_gap_eV": 0.44, "growth_for_these_energies": {"favours_the_defect": "most", "chemical_potentials_from_elements_at_0_K_eV": {"Ga": 0.0, "Ge": 0.0}, "in_equilibrium_with": ["the phases into which the crystal would decompose, in its place", "elemental Ga", "elemental Ge"]}}, "bader_charges": {"method": "Bader's partition of r²SCAN's density in our DFT code, on VASP's structures and spins, in units of e. They are usually much smaller than formal charges.", "doubt": "For this defect, or for many in silicon, our DFT code warned of the partition, or left some electrons in basins without a nucleus. So all these charges may be far off.", "by_the_cell's_charge": {"−1": {"guest": 0.18, "atom_that_it_replaces": -0.37, "nearest_neighbours": [{"element": "Si", "count": 4, "mean_charge": 0.11, "in_the_perfect_crystal": 0.16}]}}}, "second_code": {"method": "Our DFT code repeated the stable states in r²SCAN as single points on VASP's structures and spins, with its own PAW files and its own energies of the elements. It then searched each for a lower electronic state, with the spin free and the atoms held. The structures, the band edges, any change in a larger supercell and any hydrogen-like estimate are taken from the first calculation, so those aren't checked.", "formation_energy_from_the_elements_in_mid_gap": {"VASP_eV": 0.43, "dft_eV": 0.44, "difference_as_percent": 1.6}, "search_by_charge": {"−1": "It found no state more than 0.05 eV lower."}}}, "HSE06": {"method": {"name": "HSE06 supercell at one k-point, with the atoms relaxed from where r²SCAN left them after a search in PBEsol, and corrected for its size, with r²SCAN's changes of energy in a larger supercell of 96 atoms at four k-points", "program": "Our DFT code, after the semilocal runs in VASP 6.6.1, with our own scripts for the search, the relaxations and the size correction", "known_error": "As it's run here, 22 levels of single acceptors were 0.12 eV from measured ones on average, or 29% of their mean depth. It gave no value for 2 more, which may be the harder ones. For impurities of all sorts it missed our pass mark in Ge, since it lacked over a fifth of the levels and it often mistook the change from one guest to another: 30 levels were 24% of the gap off on average, and mostly too high. The tests of the method as it's run here weren't blind: the calculation, and our rules for which values count, were refined after results on those cases had been seen, though nothing was fitted to them."}, "values": {"host_band_gap_eV": 0.91, "stable_charges": [0, -1], "transition_levels": [{"charges": "0/-1", "above_valence_band_eV": 0.19, "below_conduction_band_eV": 0.73, "doubt": "Its hole may be widely spread, which in so small a cell makes it too deep"}]}}, "DD-RSH-CAM": {"method": {"name": "DD-RSH-CAM supercell at one k-point, with the atoms relaxed from where r²SCAN left them after a search in PBEsol, and corrected for its size, with r²SCAN's changes of energy in a larger supercell of 96 atoms at four k-points", "program": "Our DFT code, after the semilocal runs in VASP 6.6.1, with our own scripts for the search, the relaxations and the size correction", "known_error": "As it's run here, 20 levels of single acceptors were 0.53 eV from measured ones on average, or 122% of their mean depth, and mostly too deep. We count that as a miss. It gave no value for 4 more, which may be the harder ones. For impurities of all sorts it missed our pass mark in Ge, since it lacked over a fifth of the levels and it often mistook the change from one guest to another: 30 levels were 23% of the gap off on average, and mostly too high. The tests of the method as it's run here weren't blind: the calculation, and our rules for which values count, were refined after results on those cases had been seen, though nothing was fitted to them."}, "values": {"host_band_gap_eV": 0.86, "stable_charges": [0, -1], "transition_levels": [{"charges": "0/-1", "above_valence_band_eV": 0.23, "below_conduction_band_eV": 0.63, "doubt": "Its hole may be widely spread, which in so small a cell makes it too deep"}]}}}, "agreement": "The functionals r²SCAN, HSE06 and DD-RSH-CAM agree that this defect can turn negative (an acceptor level), and that it is stable at a charge of 0 and −1. A level counts here however deep it is, and needn't dope the crystal. The one level that can be compared is (0/−1): r²SCAN, HSE06 and DD-RSH-CAM put it 3%, 21% and 27% of the way up their gaps, and differ by 24% of the gap. In r²SCAN it is taken as shallow, with a hydrogen-like model's depth. These results aren't independent: the hybrids start from r²SCAN's structures and spins, or from each other's, and try no other charge, and r²SCAN takes HSE06's band edges.", "formation_energy_from_the_elements_in_mid_gap": {"about": "The guest comes from its element at 0 K, and any atom that it replaces returns to its own, so no compound limits their chemical potentials. The Fermi level is in the middle of HSE06's gap, and each method has its own lowest charge there. The elements have r²SCAN's structures and magnetic orders in each method, but for weak moments and moves worth under 0.05 eV, and any change that r²SCAN found in a larger supercell is added in each. Unless it's noted otherwise, the r²SCAN and rev-vdW-DF2 values are VASP's, shifted by our DFT code's difference from it on single points in r²SCAN. The HSE06 value comes from the same code and supercells as its levels, with no dispersion forces. The rev-vdW-DF2 value comes from single points in VASP on r²SCAN's structures and spins, at each charge within 0.5 eV of the lowest in r²SCAN. HSE06's and rev-vdW-DF2's formation energies haven't been checked against measurements.", "r²SCAN": {"program": "VASP, shifted towards our DFT code", "charge": -1, "energy_eV": 0.44}, "HSE06": {"program": "our DFT code", "charge": -1, "energy_eV": 0.49, "by_charge_with_fermi_level_at_valence_band_top_eV": {"0": 0.76, "−1": 0.94}}, "rev-vdW-DF2": {"program": "VASP, shifted towards our DFT code", "charge": -1, "energy_eV": 0.42}, "agreement": {"on_the_sign": "they agree", "spread_eV": 0.07, "spread_as_percent_of_the_mean_size": 16}}, "explaining_quantities": {"about": "These are for the first supercell, and the charges that came out stable, except those whose energy is only an estimate. Each functional relaxes from the last one's structure, and stops once it's predicted to gain under 8 meV more (16 in r²SCAN, after its first step), so distances may be a few hundredths of an Å off its own minimum, or still the last one's. One k-point can split bonds that should be equal, by as much as 6% for a soft centre in a narrow gap, and so a splitting of that size doesn't show a real distortion. A guest's move off its site may be false too. Orbitals are Kohn–Sham ones at the supercell's one k-point, which misses the band edges, and count from that functional's own valence-band top with no correction for the cell's charge, so they aren't transition levels. The nearest atoms needn't all be bonded.", "host_band_edges_on_r²SCAN's_structure_with_the_mean_potentials_aligned": {"r²SCAN": {"valence_band_top_eV": 0.0, "conduction_band_bottom_eV": 0.57}, "HSE06": {"valence_band_top_eV": -0.23, "conduction_band_bottom_eV": 0.69}}, "host_static_permittivity_in_r²SCAN_principal_values": [12.4, 12.4, 12.4], "r²SCAN": {"moments_and_shares": "within VASP's atomic spheres", "nearest_atoms_of_the_replaced_atom_Å": {"Si": [2.39, 2.39, 2.4, 2.4]}, "by_charge": {"-1": {"no_atom_moved_in_this_functional": true, "nearest_atoms_Å": {"Si": [2.38, 2.38, 2.39, 2.39]}, "guest_off_its_site_Å": 0.01, "largest_move_of_a_host_atom_Å": 0.03, "the_cell's_moment_μB": 0, "highest_filled_orbital": {"eV": -0.05, "percent_on_the_guest": 7}, "lowest_empty_orbital": {"eV": 1.21, "percent_on_the_guest": 2}}}}, "HSE06": {"moments_and_shares": "Hirshfeld's and Voronoi's, in our DFT code", "nearest_atoms_of_the_replaced_atom_Å": {"Si": [2.39, 2.39, 2.4, 2.4]}, "by_charge": {"0": {"nearest_atoms_Å": {"Si": [2.38, 2.38, 2.42, 2.42]}, "guest_off_its_site_Å": 0.03, "largest_move_of_a_host_atom_Å": 0.03, "the_cell's_moment_μB": 1, "moment_on_the_guest_μB": 0.07, "highest_filled_orbital": {"eV": -0.1, "percent_on_the_guest": 4}, "lowest_empty_orbital": {"eV": 0.28, "percent_on_the_guest": 6}}, "-1": {"no_atom_moved_in_this_functional": true, "nearest_atoms_Å": {"Si": [2.38, 2.38, 2.39, 2.39]}, "guest_off_its_site_Å": 0.01, "largest_move_of_a_host_atom_Å": 0.03, "the_cell's_moment_μB": 0, "highest_filled_orbital": {"eV": -0.09, "percent_on_the_guest": 5}, "lowest_empty_orbital": {"eV": 1.57, "percent_on_the_guest": 1}}}}, "DD-RSH-CAM": {"moments_and_shares": "Hirshfeld's and Voronoi's, in our DFT code", "nearest_atoms_of_the_replaced_atom_Å": {"Si": [2.39, 2.39, 2.4, 2.4]}, "by_charge": {"0": {"nearest_atoms_Å": {"Si": [2.39, 2.39, 2.42, 2.43]}, "guest_off_its_site_Å": 0.02, "largest_move_of_a_host_atom_Å": 0.04, "the_cell's_moment_μB": 1, "moment_on_the_guest_μB": 0.07, "highest_filled_orbital": {"eV": -0.08, "percent_on_the_guest": 4}, "lowest_empty_orbital": {"eV": 0.35, "percent_on_the_guest": 6}}, "-1": {"no_atom_moved_in_this_functional": true, "nearest_atoms_Å": {"Si": [2.38, 2.38, 2.39, 2.39]}, "guest_off_its_site_Å": 0.01, "largest_move_of_a_host_atom_Å": 0.03, "the_cell's_moment_μB": 0, "highest_filled_orbital": {"eV": -0.08, "percent_on_the_guest": 5}, "lowest_empty_orbital": {"eV": 1.49, "percent_on_the_guest": 1}}}}}, "structure": {"host": {"relaxed_in": "r²SCAN", "relaxed_by": "our DFT code", "cell": {"a": 3.886, "c": 5.493}, "sites": [["Ge", "1a", 0, 0, 0], ["Si", "1c", 0.5, 0.5, 0.5], ["Si", "2g", 0, 0.5, 0.2549]], "starting_structure": "an ordered model of a disordered alloy, made by putting other elements into a structure from the Materials Project or the Crystallography Open Database and relaxing it with the learned potential PET-OMat"}, "defect_in_r²SCAN": {"supercell_vectors_Å": [[-3.886, -7.771, -5.493], [3.886, -7.771, 5.493], [-7.771, 3.886, 5.493]], "the_16_nearest_atoms_from_the_guest_by_charge_Å": {"-1": [["Si", 0.0, 1.93, 1.4], ["Si", 0.0, -1.93, 1.39], ["Si", -1.93, -0.01, -1.42], ["Si", 1.93, 0.0, -1.41], ["Ge", -0.01, 3.87, 0.01], ["Ge", 3.88, 0.01, -0.01], ["Ge", 0.0, -3.88, 0.02], ["Ge", -3.88, -0.01, -0.03], ["Si", 1.93, -1.96, 2.74], ["Si", -1.93, 1.96, 2.74], ["Si", -1.93, -1.96, 2.74], ["Si", 1.93, 1.96, 2.75], ["Si", -1.96, 1.93, -2.75], ["Si", 1.95, 1.93, -2.75], ["Si", 1.96, -1.93, -2.76], ["Si", -1.96, -1.94, -2.76]]}}}, "notes": {"on all the methods": ["Charges from +1 to −1 were calculated, in a supercell of 48 atoms whose images lie 10.3 Å apart. There, at one mean-value k-point, away from Γ, VASP relaxed eleven defect structures with PBEsol, and then, with r²SCAN, the best at each charge that the defect held. A relaxation stops, often at its first step in the second functional, once it is predicted to gain under 4 meV more in the first or 8 meV in the second (16 after its first step), and that gain is counted. One that runs out of steps may have up to 50 meV left. The size correction (after Kumagai and Oba) uses a static permittivity of 12.4. Of the structures in PBEsol, 4 began from random distortions, at a charge of −1. Where PBEsol left other forms near the best there, the lowest few were relaxed in r²SCAN too. That stage found no clearly lower state that is counted.", "Only the nearest neighbours are listed, so longer bonds may be left out.", "Every value leaves out spin–orbit coupling, which in r²SCAN narrows the host's gap by 0.04 eV (7%).", "The host was relaxed with its symmetry kept. On a coarser k-mesh that both codes took, VASP's gap with the supercell's PAW files differs from our DFT code's in HSE06 by +0.010 eV (+1.1%), and in DD-RSH-CAM by +0.031 eV (+3.5%).", "DD-RSH-CAM's share of exact exchange comes from the electronic permittivity in r²SCAN, and wasn't made self-consistent. Fitted to the screening in the random-phase approximation on r²SCAN's bands, its inverse range is 1.23 Å⁻¹.", "The search can still miss a lower structure. In 91 settled defects of a random sample, twelve further random starting structures at each charge that they held lowered the least energy at some Fermi level by over 0.1 eV in 11, in r²SCAN's first supercell. The median of those falls was 0.4 eV (17% of the gap), and the largest 1.9 eV. Counting unstable charges too, 27 of 424 states fell by over 0.1 eV. This record's values include no such further random structures.", "To scale any error here, 0.1 eV is 11% of this crystal's gap in HSE06. The tests and other runs of ours that the methods' notes cite mostly used earlier builds of the programs."], "on r²SCAN": ["Aligned by the mean electrostatic potential, HSE06's valence-band top lies 0.23 eV below r²SCAN's, and its conduction-band bottom 0.12 eV above r²SCAN's, whose gap is 0.57 eV with the supercell's settings. Unless it is said below, a deep level stays put while those edges move, so its depth changes by that edge's shift.", "With r²SCAN, VASP also relaxed the states that are stable or nearly so in a larger supercell, of 96 atoms whose images lie 13.5 Å apart, and corrected them likewise. That changed their energies by −0.02 eV at −1. In that cell they and the perfect crystal were last relaxed with four k-points in place of one, which by itself changed their energies by up to 0.01 eV. The results include those changes, while the structures are the first cell's. Any other charge takes the change of the nearest one that was repeated. Counting from the valence-band top, the first cell alone gave (0/−1) shallow, about 0.027 eV from the valence-band top by a hydrogen-like model.", "The level (0/−1) is shallow: no deeper state of its hole was found by a search that began in PBEsol, and a hydrogen-like model with a calculated band mass of 0.31 free-electron masses binds it by roughly 0.027 eV.", "At a charge of −1, it has 4 Si at 2.39 Å, where Ge had 4 Si at 2.39 Å.", "These energies put the crystal 8 meV per atom above its competing phases of other formulas, which is within the functional's error, so it is taken as level with them, which narrows the chemical potentials' range or fixes them.", "With the Fermi level less than 0.03 eV below the conduction-band bottom its energy is below zero, so it would form until it had pushed the Fermi level back.", "The chemical potentials rest on energies at 0 K in r²SCAN, by our DFT code, of the elements, the host and any competing phases, each relaxed within its symmetry and searched for lower magnetic states in small cells. Those phases were picked from lists of known and predicted crystals by earlier calculations and learned potentials' estimates, so one may have been missed. Unmeasured cells that seem to be only the host with a little of the guest weren't counted."], "on HSE06": ["Our DFT code then relaxed the perfect cell and two of the defect's structures in HSE06, on the same lattice. The perfect cell's atoms hardly moved. The valence-band top and the gap of 0.91 eV are HSE06's by our DFT code for the crystal's own cell, whose atoms were relaxed likewise, but on a k-mesh and with its symmetry kept. That narrowed the gap by 0.01 eV.", "A carrier is widely spread in the hybrid. In so small a cell such a hole's exchange with itself and the size correction tend to make its level too deep, and it may really be shallow.", "At each structure's end our DFT code searched for a lower electronic state, with the net spin free. The atoms were held in that search, so it can miss a state that is lower only once they have moved. For the states that count it found none more than 0.03 eV lower.", "With r²SCAN, VASP also relaxed the states that are stable or nearly so in a larger supercell, of 96 atoms whose images lie 13.5 Å apart, and corrected them likewise. That changed their energies by −0.02 eV at −1. In that cell they and the perfect crystal were last relaxed with four k-points in place of one, which by itself changed their energies by up to 0.01 eV. HSE06 wasn't run in that cell, and its energies at those charges are given the same changes. Any other charge takes the change of the nearest one that was repeated.", "As the Fermi level rises through the gap, the defect's charge goes from 0 to −1. (0/−1) lies 0.19 eV above the valence-band top and 0.73 eV below the conduction-band bottom. No positive state was found to be stable in the gap.", "Counting from the valence-band top, the study from r²SCAN's energies, in HSE06's gap of 0.92 eV on r²SCAN's structure, has (0/−1) shallow, about 0.027 eV from the valence-band top by a hydrogen-like model.", "At a charge of −1, it has 4 Si at 2.39 Å, where Ge had 4 Si at 2.39 Å. At a charge of 0, with one unpaired electron and 41% of the atoms' spin on four Si, one Ga and three Ge, it has 4 Si at 2.38 to 2.42 Å, where Ge had 4 Si at 2.39 Å.", "The defect's own relaxation in HSE06 gained 0.00 eV at 0 and 0.00 eV at −1. At a charge of 0 a carrier has a wide orbital, which in so small a cell gains up to 0.13 eV too much by exchange with itself, so it may be bound that much less.", "The following capture's numbers are only for information, and aren't settled, since a carrier has a wide orbital, which so small a cell confines. At a charge of 0 the defect can capture an electron from the conduction-band bottom, which frees 0.73 eV. The atoms then move, by 0.6 amu^½ Å in mass-weighted distance, and give 0.06 eV to phonons, so the emission peaks at 0.66 eV. They relax too little within the cell for the phonons' energy to be told from noise, but by a classical estimate the band is 0.14 eV wide at half its height at 300 K. As it came, that energy is 49 meV, for a Huang–Rhys factor of 1.3, which is only for information. The two states' parabolas cross 1.7 eV up, which is the classical barrier to capture without light. Any error in HSE06's gap passes into these energies."], "on DD-RSH-CAM": ["Our DFT code then relaxed the perfect cell and two of the defect's structures in DD-RSH-CAM, on the same lattice. The perfect cell's atoms hardly moved. The valence-band top and the gap of 0.86 eV are DD-RSH-CAM's by our DFT code for the crystal's own cell, whose atoms were relaxed likewise, but on a k-mesh and with its symmetry kept. That narrowed the gap by 0.03 eV. DD-RSH-CAM's share of exact exchange falls from 100% at short range to 8% at long range, which is the inverse of the crystal's electronic permittivity, and is half way between at 0.4 Å.", "A carrier is widely spread in the hybrid. In so small a cell such a hole's exchange with itself and the size correction tend to make its level too deep, and it may really be shallow.", "At each structure's end our DFT code searched for a lower electronic state, with the net spin free. The atoms were held in that search, so it can miss a state that is lower only once they have moved. For the states that count it found none more than 0.03 eV lower.", "With r²SCAN, VASP also relaxed the states that are stable or nearly so in a larger supercell, of 96 atoms whose images lie 13.5 Å apart, and corrected them likewise. That changed their energies by −0.02 eV at −1. In that cell they and the perfect crystal were last relaxed with four k-points in place of one, which by itself changed their energies by up to 0.01 eV. DD-RSH-CAM wasn't run in that cell, and its energies at those charges are given the same changes. Any other charge takes the change of the nearest one that was repeated.", "As the Fermi level rises through the gap, the defect's charge goes from 0 to −1. (0/−1) lies 0.23 eV above the valence-band top and 0.63 eV below the conduction-band bottom. No positive state was found to be stable in the gap.", "Counting from the valence-band top, the study from r²SCAN's energies, in HSE06's gap of 0.9 eV, has (0/−1) shallow, about 0.027 eV from the valence-band top by a hydrogen-like model.", "At a charge of −1, it has 4 Si at 2.39 Å, where Ge had 4 Si at 2.39 Å. At a charge of 0, with one unpaired electron and 40% of the atoms' spin on four Si, one Ga and three Ge, it has 4 Si at 2.39 to 2.43 Å, where Ge had 4 Si at 2.39 Å.", "The defect's own relaxation in DD-RSH-CAM gained 0.01 eV at 0 and 0.00 eV at −1. At a charge of 0 a carrier has a wide orbital, which in so small a cell gains up to 0.16 eV too much by exchange with itself, so it may be bound that much less.", "The following capture's numbers are only for information, and aren't settled, since a carrier has a wide orbital, which so small a cell confines. At a charge of 0 the defect can capture an electron from the conduction-band bottom, which frees 0.63 eV. The atoms then move, by 0.6 amu^½ Å in mass-weighted distance, and give 0.06 eV to phonons, so the emission peaks at 0.57 eV. They relax too little within the cell for the phonons' energy to be told from noise, but by a classical estimate the band is 0.13 eV wide at half its height at 300 K. As it came, that energy is 50 meV, for a Huang–Rhys factor of 1.2, which is only for information. The two states' parabolas cross 1.3 eV up, which is the classical barrier to capture without light. Any error in DD-RSH-CAM's gap passes into these energies."]}, "run_times": ["HSE06 single point, with a search for lower states, in our DFT code, 2 runs (48 atoms): 30 to 114 s each on 8 vCPUs (AMD EPYC, Intel Xeon).", "HSE06 relaxation, with a search for lower states, in our DFT code, 3 runs (48 atoms): 33 to 175 s each on 8 vCPUs (AMD EPYC, Intel Xeon).", "HSE06 band edges of the host in our DFT code (4 atoms): 4 s on 16 vCPUs (AMD EPYC).", "HSE06 relaxation of the host's own cell in our DFT code (4 atoms): 11 s on 8 vCPUs (Intel Xeon).", "HSE06 band edges of the host in our DFT code (4 atoms): 14 s on 8 vCPUs (Intel Xeon).", "DD-RSH-CAM single point, with a search for lower states, in our DFT code, 2 runs (48 atoms): 101 to 114 s each on 8 vCPUs (Intel Xeon).", "DD-RSH-CAM relaxation, with a search for lower states, in our DFT code, 3 runs (48 atoms): 70 to 803 s each on 8 vCPUs (AMD EPYC, Intel Xeon).", "DD-RSH-CAM band edges of the host in our DFT code (4 atoms): 4 s on 16 vCPUs (AMD EPYC).", "DD-RSH-CAM relaxation of the host's own cell in our DFT code (4 atoms): 11 s on 8 vCPUs (AMD EPYC).", "DD-RSH-CAM band edges of the host in our DFT code (4 atoms): 12 s on 8 vCPUs (Intel Xeon).", "HSE06 single point of a reference in our DFT code, 2 runs (2 to 4 atoms): 16 to 23 s each on 8 vCPUs (AMD EPYC).", "r²SCAN single point, with a search for lower states, in our DFT code, 2 runs (48 atoms): 22 to 37 s each on 8 vCPUs (AMD EPYC, Intel Xeon).", "r²SCAN single point of a reference in our DFT code, 2 runs (2 to 4 atoms): 4 to 6 s each on 8 vCPUs (AMD EPYC)."]}